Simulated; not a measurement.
{"formula": "AgPd2F6", "space_group": "P4_2/mnm", "property": "effective masses", "method": {"name": "r²SCAN without spin–orbit coupling or phonons, as the bare bands' conductivity masses, averaged over each edge's carriers at 300 K", "program": "The DFT code and BoltzTraP2 26.3.1", "known_error": "We have no test on magnets or on bands as narrow as its holes', whose masses depend strongly on the functional, and whose real carriers often hop as small polarons."}, "notes": ["A carrier's mass is the harmonic mean over directions.", "The distance to the next band is the least at one k-point, among the states within 0.1 eV of the edge.", "The moments are held in their order, which a real crystal may have lost at 300 K. Another order, even of nearly the same energy, can halve or double a heavy mass.", "Values are capped at 50 mₑ. A heavier mass is only rough, and the interpolation's noise can make it far too light.", "The remaining notes are on the crystal's structure and ground state.", "r²SCAN can choose the wrong magnetic order, or give one to a crystal that really has none."], "caution": "Some of these results are doubtful; see the notes after them.", "structure": {"cell": {"a": 4.992, "c": 10.284}, "sites": [["Ag", "2a", 0, 0, 0], ["Pd", "4e", 0, 0, 0.3314], ["F", "4f", 0.3199, 0.3199, 0], ["F", "8j", 0.2903, 0.2903, 0.3218]], "relaxed_in": "r²SCAN", "starting_structure": "a calculated one from the Alexandria database"}, "values": {"electron_mass_mₑ": 1.6, "electron_masses_by_direction_mₑ": {"in the ab plane": 1.2, "along c": 5.4}, "electron_density_of_states_mass_mₑ": 1.6, "effective_density_of_conduction_states_at_300_K_per_cm3": 5.3e+19, "distance_to_the_next_conduction_band_of_its_spin_eV": 0.0, "hole_mass_mₑ": 4.5, "hole_masses_by_direction_mₑ": {"in the ab plane": 3.1, "along c": "over 50"}, "hole_density_of_states_mass_mₑ": 8.9, "effective_density_of_valence_states_at_300_K_per_cm3": 6.7e+20, "distance_to_the_next_valence_band_of_its_spin_eV": 0.0}, "ground_state": {"method": "r²SCAN", "program": "dft", "energy_above_hull_meV_per_atom": 42, "magnetic_order": "antiferromagnetic"}, "notes_on_the_results": {"notes": ["Holes: 3.09 mₑ in the ab plane and 61 along c, with a harmonic mean of 4.53. Their density-of-states mass, with all bands and valleys, is 8.94 mₑ. At the edge's own wavevector, the next band of its spin lies 0.03 eV lower. Among the states within 0.1 eV of the edge, that vertical distance falls to zero.", "The gap of these bands, 0.19 eV, is well under HSE06's, 1.02, so their edges may be other states than the real ones, or have other shapes.", "The magnetic cell is twice as large as the crystal's primitive cell. That folds the bands, so the next band can be the same one, brought from another wavevector.", "The remaining notes are on the crystal's structure and ground state.", "In its magnetic order, a distortion shifts atoms by up to 0.07 Å, which is averaged out in the structure that is given.", "Without a U, the gap in r²SCAN of a compound with moments on an open d shell can be several times too narrow."]}, "run_times": {"this_property": ["r²SCAN single point with band energies, 8 runs (36 atoms, 256 k-points, spin-polarised): from 98 s (bands at 18 k-points) to 5.1 min (bands at 217 k-points) on 16 vCPUs (AMD EPYC), summing to 30 min.", "BoltzTraP2, band interpolation and Boltzmann transport (36 atoms, 20 bands, 304 irreducible k-points): 6 s on 4 vCPUs (AMD EPYC).", "Together these used 8.0 vCPU-hours."]}}